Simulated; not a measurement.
{"formula": "AgGa4Se7", "space_group": "Pmn2_1", "property": "magnetic ground state among collinear orders", "method": {"name": "r²SCAN+rVV10", "program": "dft", "known_error": "On metals with no moment on V to Ni or in an f shell in our tests, it told rightly whether a magnet has a net moment or is an antiferromagnet in 4 of 7, gave moments to 7 of 18 that have no magnetic order, and made weak magnets' moments several times too large. Its competing phases and elements may have used any of our builds. Put on one zero, their energies agreed within 0.13 meV per atom in nine of ten, but about one magnetic run in fifty ended in another state."}, "notes": ["The moments are spins alone, and a site's is that within a sphere whose radius is about 0.4 of its atom's shortest bond.", "A label such as Se2 counts that element's sites, in the structure's order.", "r²SCAN+rVV10 can give a metal moments that are too large, or that the real one lacks, and can choose the wrong order."], "caution": "Some of these results are doubtful; see the notes after them.", "values": {"magnetic_order": "ferromagnetic", "kind_of_order_is_decided_in_this_method": false, "net_moment_μB_per_formula_unit": 0.99, "magnetisation_T": 0.036, "site_moments_μB": {"Ag": 0.03, "Se2": 0.21, "Se3": 0.05}, "spin_polarisation_at_fermi_level_percent": -7, "list_of_orders": [{"order": "spins opposed in none of the Se2–Se2 pairs at 5.68 Å and all at 6.85 Å", "energy_meV_per_magnetic_atom": -0.5}, {"order": "spins opposed in half of the Se2–Se2 pairs at 5.68 Å and none at 6.85 Å", "energy_meV_per_magnetic_atom": -0.2}, {"order": "spins opposed in half of the Se2–Se2 pairs at 5.68 Å and all at 6.85 Å", "energy_meV_per_magnetic_atom": 0.0}, {"order": "parallel spins", "energy_meV_per_magnetic_atom": 0}]}, "structure": {"cell": {"a": 14.629, "b": 6.846, "c": 6.384}, "sites": [["Ag", "2a", 0, 0.2268, 0], ["Ga", "4b", 0.1267, 0.3297, 0.4573], ["Ga", "4b", 0.2357, 0.8234, 0.4421], ["Se", "2a", 0, 0.1179, 0.3835], ["Se", "4b", 0.1054, 0.6492, 0.305], ["Se", "4b", 0.1417, 0.3791, 0.8281], ["Se", "4b", 0.2361, 0.8429, 0.8291]], "relaxed_in": "r²SCAN+rVV10", "starting_structure": "a calculated one from the Alexandria database"}, "ground_state": {"method": "r²SCAN+rVV10", "program": "dft", "energy_above_hull_meV_per_atom": 101}, "notes_on_the_results": {"notes": ["By their coarse meshes of k-points, the list's energies can be several meV off.", "The polarisation is averaged over about 0.1 eV, and is negative since it favours the minority spin.", "The magnetic order is undecided, since the lowest states are too close to rank with confidence. One of them has opposed spins and no net moment, and the values are for another.", "No state is clearly lower than this one, of those found from 15 collinear starts. The list's distances and energies, per magnetic atom, are from rougher runs with fewer k-points, on the structure relaxed from parallel spins. With the full k-points, and relaxed only where that promised a gain, the best other state lies 0.5 meV per magnetic atom lower. That is so slight that parallel spins are shown by convention. The list leaves out further states, from +0.1 up. The atoms that count as magnetic here are 2/7 of the Se.", "It isn't a half-metal: the minority spin has a gap of 0.25 eV, but the bands that touch have opposite spins.", "The ground state's bands, in r²SCAN+rVV10, touch or overlap only slightly, and that functional can close a real gap."]}}